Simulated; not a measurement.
{"formula": "Ta2FePtSn2", "space_group": "I-42d", "property": "point defect", "of": {"defect": "Ga on Sn's site"}, "method": {"name": "HSE06 supercell at one k-point, with the atoms held where r²SCAN left them after a search in PBEsol, and corrected for its size", "program": "VASP 6.6.1, with our DFT code for the band gap and the permittivities, and pydefect 0.10.1 for the correction"}, "notes": ["Charges from +1 to −1 were calculated, in a supercell of 60 atoms whose images lie 11.4 Å apart. There, at one mean-value k-point, away from Γ, VASP relaxed eight defect structures with PBEsol, and then, with r²SCAN, the best at each charge that the defect held. A relaxation stops, often at its first step in the second functional, once it is predicted to gain under 4 meV more in the first or 8 meV in the second, and that gain is counted. One that runs out of steps may have up to 50 meV left. The size correction (after Kumagai and Oba) uses a static permittivity of 31 to 32 by axis.", "HSE06 may make the gap of a non-magnetic compound of Fe far too wide, as it does pyrite's by over 1 eV, so levels may lie nearer one edge or both than is given.", "The remaining notes are on the crystal's structure and ground state.", "r²SCAN puts the magnetic metals Cr, Fe and Co too low in energy beside many of their compounds, so one that has been made can seem unstable, most of all where that element is among its competing phases.", "In an intermetallic compound, boride, carbide or silicide of a transition metal, the gap in r²SCAN can be too wide as well as too narrow."], "caution": "Some of these results are doubtful; see the notes after them.", "values": {"host_band_gap_eV": 1.4, "stable_charges": null, "transition_levels": null}, "structure": {"cell": {"a": 6.107, "c": 12.094}, "sites": [["Ta", "8d", 0.2348, 0.25, 0.125], ["Fe", "4a", 0, 0, 0], ["Pt", "4b", 0, 0, 0.5], ["Sn", "8d", 0.7638, 0.25, 0.125]], "relaxed_in": "r²SCAN", "starting_structure": "a calculated one from the Open Quantum Materials Database"}, "ground_state": {"method": "r²SCAN", "program": "our DFT code", "energy_above_hull_meV_per_atom": 9, "magnetic_order": "none"}, "notes_on_the_results": {"notes": ["VASP then ran HSE06 on two of the defect's structures and on the perfect cell, with the atoms held. Those are the states that were stable in r²SCAN or might become so, and the hybrid hasn't tested any other charge. The valence-band top is the perfect cell's highest level, moved by r²SCAN's step from its k-point to the true top, and the gap of 1.4 eV is HSE06's by our DFT code. These values leave out spin–orbit coupling, which narrows the ground state's gap by 0.05 eV.", "The defect seems to be neutral at every Fermi level, with no level found in the gap. No positive state was found to be stable in the gap. No negative state was found to be stable in the gap.", "Counting from the valence-band top, the study from r²SCAN's energies, in the same gap, has (0/−1) shallow, about 0.019 eV from the valence-band top by a hydrogen-like model.", "At a charge of 0, with one unpaired electron, it has 2 Fe at 2.54 Å, 2 Pt at 2.64 Å and 5 Ta at 2.79 to 2.99 Å, where Sn had 2 Fe at 2.59 Å, 2 Pt at 2.69 Å and 5 Ta at 2.88 to 3.05 Å.", "At a charge of 0 the host's own atoms have taken moments in the hybrid, which the runs without spin lack. That can make it far too stable, so these levels and energies can't be trusted.", "In our runs such a defect very seldom keeps an odd electron at every Fermi level, so another stable charge and its level may well have been missed. Only the nearest neighbours are listed, so longer bonds may be left out.", "The remaining notes are on the crystal's structure and ground state.", "The crystal lies 9 meV per atom above another structure of this formula, one from our own calculations in space group R3m."], "on_the_method": {"known_error": "Only two deep acceptors' levels were checked, which were 0.06 and 0.13 eV deeper than measured."}}, "run_times": {"this_property": ["Our DFT code, r²SCAN single point (12 atoms, 75 k-points): 12 s on 4 vCPUs (AMD EPYC).", "Our DFT code, HSE06 single point with band energies (12 atoms, 75 k-points, bands at 3 k-points): 88 s on 16 vCPUs (AMD EPYC).", "Our DFT code, r²SCAN single point with band energies (12 atoms, 75 k-points, bands at 4 k-points): 9 s on 4 vCPUs (AMD EPYC).", "Our DFT code, r²SCAN DFPT Γ-point phonons, permittivity and Born charges with their ground state (12 atoms, 5×5×5 k-mesh, further k-points of its own for the field's response): 99 s on 16 vCPUs (AMD EPYC).", "pydefect, finite-size charge corrections, 8 runs: 2 to 3 s each on 4 vCPUs, summing to 17 s.", "Its runs, timed or not, include those on the perfect crystal, and the semilocal search for the defect's structures."]}}